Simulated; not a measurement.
{"material": "amorphous Hf₅₁Sr₃₀Zr₁₉ oxide", "nominal_atomic_percent": {"Hf": 18.89, "O": 62.96, "Sr": 11.11, "Zr": 7.04}, "how_its_cells_were_made": "The learned potential PET-MAD-S 1.6 cooled 6 melts of about 100 atoms (starting temperature 4400 to 4500 K) at 96 to 290 K/ps, with its pressure corrected to DFT's, to 45% of their starting temperature, and then to 300 K in a few ps. VASP, in r²SCAN+rVV10 without spin, then relaxed each glass's atoms and volume at 0 K. Springs kept the hot anions from pairing. So fast a quench leaves more disorder than a real glass has, and the composition may really crystallise or unmix.", "cell": "Number 2 of 6. One cell's values scatter about the glass's.", "atoms_in_the_cell": {"Hf": 19, "O": 63, "Sr": 11, "Zr": 7}, "structure": {"method": "A learned potential's quench, last relaxed in r²SCAN+rVV10 by our DFT code.", "cubic_cell_side_angstrom": 11.391, "positions_angstrom": {"Hf": [[2.13, 11.36, 1.72], [0.61, 8.24, 1.93], [6.85, 3.94, 7.61], [0.09, 6.49, 10.34], [2.03, 9.19, 7.99], [11.07, 9.65, 10.44], [5.25, 0.55, 0.74], [4.47, 0.55, 5.8], [4.85, 10.82, 8.6], [2.48, 2.95, 3.64], [0.2, 4.32, 5.62], [1.44, 10.81, 4.87], [8.7, 6.58, 8.71], [6.68, 8.67, 10.99], [4.46, 2.62, 9.13], [8.27, 5.83, 5.71], [8.65, 10.11, 1.65], [9.99, 0.71, 5.82], [10.86, 1.68, 2.91]], "O": [[9.51, 1.99, 4.42], [5.63, 10.31, 6.78], [2.96, 7.55, 7.38], [0.73, 0.89, 6.15], [5.24, 1.31, 7.71], [11.22, 6.62, 0.84], [8.66, 10.68, 6.27], [3.84, 10.4, 0.92], [4.93, 7.96, 11.31], [9.39, 0.65, 1.79], [4.7, 3.66, 3.47], [6.08, 0.59, 4.59], [4.6, 4.08, 7.51], [0.19, 3.35, 7.36], [10.25, 1.12, 7.82], [10.28, 3.03, 1.38], [1.28, 8.2, 9.8], [7.83, 4.71, 2.47], [3.0, 11.05, 7.46], [6.47, 9.91, 9.39], [9.74, 4.69, 5.11], [11.38, 2.15, 9.83], [1.36, 10.0, 0.28], [7.78, 8.3, 1.19], [3.64, 2.25, 5.28], [6.69, 4.27, 5.54], [9.04, 7.32, 6.91], [8.5, 6.93, 4.19], [8.12, 2.38, 7.47], [6.24, 3.71, 9.49], [8.8, 4.73, 7.7], [2.52, 2.39, 8.72], [6.83, 10.69, 0.72], [1.52, 1.1, 3.42], [6.82, 6.05, 7.58], [4.84, 0.82, 10.21], [0.61, 1.08, 1.02], [4.51, 6.24, 5.05], [2.59, 3.96, 1.96], [5.54, 5.28, 0.89], [0.42, 3.38, 3.73], [3.61, 1.44, 1.72], [0.57, 6.04, 6.35], [2.39, 7.61, 1.27], [8.78, 2.4, 10.18], [0.67, 10.65, 8.92], [8.38, 9.98, 3.54], [1.49, 9.86, 2.98], [6.19, 8.57, 4.69], [0.17, 7.36, 3.57], [3.4, 10.76, 4.69], [3.63, 9.4, 9.33], [10.82, 11.09, 4.29], [2.35, 4.44, 5.11], [3.91, 3.56, 10.82], [7.26, 7.0, 10.05], [9.6, 11.0, 10.57], [1.65, 5.39, 10.03], [10.43, 9.28, 1.08], [9.98, 5.25, 9.78], [1.08, 9.28, 6.13], [6.14, 2.28, 1.21], [10.07, 8.01, 9.63]], "Sr": [[5.31, 7.79, 6.73], [8.1, 0.22, 8.64], [6.49, 6.79, 2.79], [10.09, 8.59, 5.11], [1.55, 3.35, 11.28], [2.24, 5.05, 7.82], [10.06, 5.37, 2.72], [7.27, 2.71, 3.57], [2.2, 7.16, 4.97], [4.95, 5.82, 10.1], [7.76, 4.19, 0.2]], "Zr": [[0.99, 1.18, 8.16], [3.05, 8.8, 11.27], [10.11, 1.5, 11.37], [4.57, 4.36, 5.36], [4.57, 3.69, 1.4], [7.02, 10.24, 5.02], [9.81, 3.09, 8.53]]}}, "density": {"method": "The volume that VASP's r²SCAN+rVV10 gave after the learned potential's quench.", "known_error": "It was 4% from the measured density (root mean square) in 45 oxide glasses and dense films.", "g_per_cm3": 6.74}, "thermal_conductivity": {"method": "Calculated by the harmonic theory of Allen and Feldman, in r²SCAN+rVV10 without spin, by our plane-wave PAW DFT code. That relaxed the cell's atoms again at its volume, to 0.003 eV/Å, and found its force constants by perturbation theory, at 500 eV and Γ. They were interpolated to 4×4×4 wavevectors, with the long-ranged forces of the Born charges. A mode's diffusivity sums its couplings to the others by the heat flux, and we gave that sum's delta function a Gaussian's standard deviation of 0.99 meV, which is four spacings of the lower half of the modes. The modes have Bose–Einstein statistics, and the structure is frozen at every temperature. Anharmonicity, the long free paths of sound waves, any electrons' heat and a film's interfaces are left out.", "known_error": "It usually reads low, and it failed its check on films. For about 55 bulk oxide glasses at room temperature, it gave a median 0.8 of the measured value, and 0.65 to 1.1 for eight in ten. About a quarter of those were measured as diffusivities, which we multiplied by our own heat capacities. For 19 oxide and nitride films the median was 0.8 too, but that range was 0.5 to 1.6, and it predicted the changes between one laboratory's films no better than assuming none. In–Zn and In–Ga–Zn oxides read 0.45 to 0.75, and no oxide of Hf or Zr could be checked. Other temperatures are nearly unchecked, and the cold values can be much lower still, as Si₃N₄'s was at 100 K.", "at_300_k_w_per_m_k": 0.675, "along_x_y_and_z_at_300_k_w_per_m_k": [0.714, 0.626, 0.685], "by_temperature_w_per_m_k": {"100 K": 0.376, "150 K": 0.493, "200 K": 0.576, "250 K": 0.634, "300 K": 0.675, "400 K": 0.725, "500 K": 0.753, "600 K": 0.769}}, "dielectric_response": {"method": "Perturbation theory in r²SCAN+rVV10 by our DFT code, on a shifted 2×2×2 mesh, with the ions' part from the harmonic modes at Γ. One soft mode can dominate that part in a cell.", "known_error": "These weren't themselves checked against measurements. In 356 oxide cells both constants were a median 2% above those of a method in VASP, whose static constant erred by about 25% against measured oxides. That one was 1.6 to 1.8 times too high for five of nine films with much La or Zr, and only 0.4 to 0.6 of the four highest measured constants, those of Nb₂O₅, SrTa₂O₆, LaLuO₃ and a bismuth borate.", "electronic_dielectric_constant": 3.78, "static_dielectric_constant": 15.6, "mean_born_charges_e": {"Hf": 4.54, "O": -2.35, "Sr": 2.56, "Zr": 4.81}}, "notes_on_the_results": {"remarks": ["1 of the 6 melts showed Bragg peaks at first, and ended amorphous only when cooled again, faster."]}, "run_times": ["r²SCAN+rVV10 relaxation, perturbation theory with a field and Allen–Feldman sums in our DFT code (100 atoms): 953 s on 16 vCPUs (AMD EPYC)."]}